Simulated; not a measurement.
{"formula": "CaGa2Se4", "space_group": "I422", "property": "point defect", "of": {"defect": "Si on Ga's site"}, "method": {"name": "r²SCAN+rVV10 supercell at one k-point, searched from several starting structures in PBEsol, corrected for its size, and set against HSE06's band edges", "program": "VASP 6.6.1, with our DFT code for the band edges and the permittivity, and pydefect 0.10.1 for the correction"}, "notes": ["Charges from +1 to −1 were calculated, in a supercell of 56 atoms whose images lie 12.3 Å apart. There, at one mean-value k-point, away from Γ, VASP relaxed eleven defect structures with PBEsol, and then, with r²SCAN+rVV10, the best at each charge that the defect held. A relaxation stops, often at its first step in the second functional, once it is predicted to gain under 4 meV more in the first or 8 meV in the second, and that gain is counted. One that runs out of steps may have up to 50 meV left. The size correction (after Kumagai and Oba) uses a static permittivity of 11.6 to 18.2 by axis.", "The remaining notes are on the crystal's structure and ground state.", "The gap in r²SCAN+rVV10 is typically 20 to 30% too narrow, by our tests."], "caution": "Some of these results are doubtful; see the notes after them.", "structure": {"cell": {"a": 7.487, "c": 6.196}, "sites": [["Ca", "2a", 0, 0, 0], ["Ga", "4c", 0, 0.5, 0], ["Se", "8j", 0.1749, 0.6749, 0.25]], "relaxed_in": "r²SCAN+rVV10", "starting_structure": "a calculated one from the Alexandria database"}, "values": {"host_band_gap_eV": 2.63, "stable_charges": [1, -1], "further_charges_may_be_stable": true, "transition_levels": [{"charges": "+1/-1", "above_valence_band_eV": 2.37, "below_conduction_band_eV": 0.25}], "formation_energy_with_fermi_level_at_valence_band_top_eV": {"+1": -1.14, "-1": 3.61}, "formation_energy_with_fermi_level_in_mid_gap_eV": 0.18, "growth_for_these_energies": {"favours_the_defect": "most", "chemical_potentials_from_elements_at_0_K_eV": {"Si": 0.0, "Ga": -0.6}, "in_equilibrium_with": ["the phases into which the crystal would decompose, in its place", "elemental Si", "solid Ga₂Se₃ from the Materials Project", "solid SiSe₂ (structure by analogy)"]}}, "ground_state": {"method": "r²SCAN+rVV10", "program": "our DFT code", "energy_above_hull_meV_per_atom": 34, "magnetic_order": "none"}, "notes_on_the_results": {"notes": ["Aligned by the mean electrostatic potential, HSE06's valence-band top lies 0.27 eV below r²SCAN+rVV10's, and its conduction-band bottom 0.32 eV above r²SCAN+rVV10's, whose gap is 2.04 eV with the supercell's settings. Unless it is said below, a deep level stays put while those edges move, so its depth changes by that edge's shift.", "The level (+1/−1) is where those two charges cross, but the charge 0 may be stable between them, since the search for a trapped electron found only one that has at most a quarter of its orbital on any one atom, and whose depth this method can't give. The charge of −1 may not be stable at all, since the state at a charge of 0 may lie lower.", "At a charge of +1, it has 4 Se at 2.29 Å, where Ga had 4 Se at 2.41 Å. At a charge of −1, it has 4 Se at 2.44 to 2.65 Å, where Ga had 4 Se at 2.41 Å, and lies 0.5 Å off the site.", "These energies put the crystal 25 meV per atom above its competing phases of other formulas, which is within the functional's error, so it is taken as level with them, which narrows the chemical potentials' range or fixes them.", "These further numbers aren't settled. A state at a charge of 0 isn't counted, since a carrier might trap itself more deeply. If it is counted, then by r²SCAN+rVV10's own states, at +1, 0 and −1, the metastable (+1/0) lies 0.14 eV below the conduction-band bottom. At a charge of 0 the search for a trapped electron found one that is bound by 0.18 eV, but only 22% of it lies on its leading atom. The distortion that traps the electron costs 0.48 eV, so that its light would peak at 1.97 eV.", "With the Fermi level less than 1.14 eV above the valence-band top its energy is below zero, so it would form until it had pushed the Fermi level back.", "Only the nearest neighbours are listed, so longer bonds may be left out. HSE06 often makes so wide a gap too narrow, by a few tenths of an eV or, in the widest, by over 2 eV, so levels may lie further from one edge or both than is given, and one just inside the true gap may be missed. The edges' error also passes into the formation energies of charged states, and of those with a shallow or localised carrier.", "The remaining notes are on the crystal's structure and ground state.", "The crystal lies 34 meV per atom above another structure of this formula, a measured one (COD 1537523) in space group Fddd."], "on_the_method": {"known_error": "Twenty donors' levels were 0.15 eV from measured ones on average, but the seven deeper than 0.1 eV were 0.4 off and the worst 1.4; formation energies were 0.5 eV off for Schottky and Frenkel pairs, nearly all in halides, and a like calculation of neutral oxygen vacancies was 0.8 eV off."}}, "run_times": {"this_property": ["Our DFT code, r²SCAN single point, 2 runs (7 atoms): 6 s (45 k-points) and 11 s (6×6×6 k-mesh) on 4 vCPUs (AMD EPYC).", "Our DFT code, r²SCAN single point with band energies, 4 runs (7 atoms): from 4 s (5×5×5 k-mesh, bands at 4 k-points) to 14 s (45 k-points, bands at 61 k-points) on 4 vCPUs (AMD EPYC), summing to 35 s.", "Our DFT code, HSE06 single point with band energies (7 atoms, 45 k-points, bands at 6 k-points): 69 s on 16 vCPUs (Intel Xeon).", "Our DFT code, r²SCAN DFPT Γ-point phonons, permittivity and Born charges with their ground state (7 atoms, 5×5×5 k-mesh, further k-points of its own for the field's response): 53 s on 16 vCPUs (Intel Xeon).", "pydefect, finite-size charge corrections, 14 runs: 2 to 4 s each on 4 vCPUs, summing to 42 s.", "Its runs, timed or not, include those on the perfect crystal, and any on an element, but not those behind its hull of competing phases."]}}